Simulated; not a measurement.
{"formula": "Cs2IrOCl5", "space_group": "Cmcm", "property": "band gap", "method": {"name": "HSE06, without phonons or spin–orbit coupling", "program": "The DFT code (and the DFT code for the ground state's spin–orbit coupling)", "known_error": "In our one test on a magnet of a 4d or 5d metal HSE06's gap was about 2 eV wider than the measured one, and in 44 magnetic insulators of 3d metals it missed by 0.7 eV on average."}, "notes": ["Whether the gap is direct is judged in the zone of the magnetic cell, which is twice as large as the crystal's primitive cell and folds its bands.", "Excitations within a partly filled d shell can absorb light far below this gap.", "Spin–orbit coupling, which is left out, may change this gap.", "An atomic sphere holds only a third to three quarters of a 4d or 5d ion's spin.", "The remaining notes are on the crystal's structure and ground state.", "The magnetic orders were compared without spin–orbit coupling, which is strong on Ir, and can change which is lowest.", "r²SCAN+rVV10 can choose the wrong magnetic order, or give one to a crystal that really has none."], "caution": "The crystal's structure or ground state is in some doubt; see the notes after the results.", "values": {"band_gap_eV": 2.84, "gap_type": "indirect, but nearly direct", "least_direct_gap_eV": 2.85, "band_gap_with_spin_orbit_eV": null, "sizes_of_the_largest_moments_within_atomic_spheres_μB": {"O": 0.83, "Ir": 0.55}}, "structure": {"cell": {"a": 7.086, "b": 16.304, "c": 8.526}, "sites": [["Cs", "4c", 0, 0.0316, 0.25], ["Cs", "4c", 0, 0.7255, 0.25], ["Ir", "4c", 0, 0.3896, 0.25], ["O", "4c", 0, 0.4987, 0.25], ["Cl", "4c", 0, 0.2419, 0.25], ["Cl", "16h", 0.2351, 0.3832, 0.0554]], "relaxed_in": "r²SCAN+rVV10", "starting_structure": "a calculated one from the Materials Project"}, "ground_state": {"method": "r²SCAN+rVV10", "program": "The DFT code, and the DFT code for spin–orbit coupling, in r²SCAN's locally collinear form", "energy_above_hull_meV_per_atom": 34, "band_gap_eV": 1.62, "band_gap_with_spin_orbit_eV": 1.54, "magnetic_order": "antiferromagnetic"}, "notes_on_the_results": {"notes": ["HSE06 with spin–orbit coupling isn't set up here for magnets. The change that the coupling makes in r²SCAN+rVV10 would leave a gap of 2.76 eV, but what it does to this partly filled shell there needn't hold in HSE06.", "The remaining notes are on the crystal's structure and ground state.", "By the formula's charges, its Ir has four 5d electrons, and in an octahedron spin–orbit coupling usually leaves such an ion with no moment (J = 0). So the real crystal may well have no moments on Ir, and no order of them. In our tests K₂OsBr₆ and Ba₂YIrO₆ kept their moments even with the coupling, though both are really non-magnetic (Warzanowski et al., doi:10.1103/PhysRevB.108.125120, 2023; and Hammerath et al., arXiv:1707.06027, 2017).", "The two runs' gaps are 1.55 eV with the coupling and 1.64 eV without it, and the gap that is given adds that change to the ground state's own.", "With spin–orbit coupling, Ir's spin density can point many ways within each atom, and r²SCAN has no unique form for that. The run with it takes the locally collinear form, which follows the spin's direction at each point. The gap and Ir's spin can depend strongly on that choice, and on the code. The projected form, which is the DFT code's default and takes only the spin along one axis, tends to give narrower gaps, and the multicollinear form wider ones. None is known to be the most accurate."]}, "run_times": {"this_property": ["HSE06 single point with band energies (36 atoms, 8 k-points, bands at 6 k-points, spin-polarised): 1.8 min on 32 vCPUs (AMD EPYC)."]}}